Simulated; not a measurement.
{"formula": "Li3Y3PaS8", "space_group": "R-3m", "property": "refractive index and optical absorption", "method": {"name": "r²SCAN by independent particles, moved to HSE06's gap, without excitons, local fields, phonons or spin–orbit coupling", "program": "dft", "known_error": "In our test on PbTe, whose gap spin–orbit coupling nearly closes, this method falsely made it a solar cell of 28% efficiency."}, "notes": ["Spin–orbit coupling, which is left out, splits a partly filled f shell, and may change the gap and this spectrum markedly.", "The onsets share the error of HSE06's gap. We have no test on such magnets, and in our tests on four magnetic dioxides of actinides HSE06 missed the measured gap by 0.3 eV on average.", "The remaining notes are on the crystal's structure and ground state.", "Few compounds of Pa have been made, so a missing competing phase is likelier than usual.", "A partly filled 5f shell has several states in r²SCAN, and a calculation can end in one that is up to 0.1 eV per atom above the lowest, with another gap and another ranking of the magnetic orders.", "r²SCAN puts the filled 5f levels of protactinium too high and the empty ones too low, so the real gap may be much wider than r²SCAN's.", "The ground state's two gaps alone don't show whether spin–orbit coupling has inverted the bands.", "With spin–orbit coupling a gap in r²SCAN is usually too narrow, unless the bands are inverted, so it needn't be nearer the real one than the gap without.", "r²SCAN can choose the wrong magnetic order, or give one to a crystal that really has none."], "caution": "Some of these results are doubtful; see the notes after them.", "structure": {"cell": {"a": 7.916, "c": 18.486}, "sites": [["Li", "9d", 0.5, 0, 0.5], ["Y", "9e", 0.5, 0, 0], ["Pa", "3a", 0, 0, 0], ["S", "6c", 0, 0, 0.2508], ["S", "18h", 0.1651, 0.8349, 0.0816]], "relaxed_in": "r²SCAN", "starting_structure": "a calculated one from the Alexandria database"}, "values": {"refractive_index_at_long_wavelengths": 2.29, "electronic_permittivity": 5.23, "refractive_index_at_589_nm": 2.29, "refractive_index_at_589_nm_by_polarisation": {"across c": 2.33, "along c": 2.21}, "birefringence_at_long_wavelengths": 0.149, "birefringence_at_589_nm": 0.114, "abbe_number": null, "onset_of_direct_absorption_at_1_per_μm_eV": 1.56, "onset_above_band_gap_eV": 0.09, "onset_of_direct_absorption_at_10_per_μm_eV": 4.44, "direct_absorption_at_589_nm_per_μm": 1.8, "efficiency_of_an_ideal_solar_cell_0.5_μm_thick_by_direct_absorption_percent": 25.5}, "ground_state": {"method": "r²SCAN", "program": "dft", "energy_above_hull_meV_per_atom": 30, "magnetic_order": "ferromagnetic", "kind_of_order_is_decided_in_this_method": false}, "notes_on_the_results": {"notes": ["Spin–orbit coupling takes much of r²SCAN's gap, so this spectrum, which lacks it, may be far from the real one.", "Every transition is moved up by 1.19 eV, which makes the least direct gap 1.48 eV, as in HSE06. That is also its band gap, to within 0.02 eV.", "The transition across r²SCAN's least direct gap, at Γ, is weak: its Kane energy 2|p|²/m is 0.02 eV, as a mean over polarisations (0.00 across c and 0.05 along c). The first transition at that point whose mean Kane energy is 1 eV or more lies 2.78 eV higher.", "The polarisations' onsets lie close together: their spread, from where one reaches 1 per μm to where all do, is 0.01 eV.", "Up to 8 eV, the mean ε₂, smoothed by 0.1 eV, has peaks of 0.81 at 1.9 eV, 0.44 at 3.0 eV, 7.2 at 5.2 eV and 9.0 at 7.8 eV.", "Light of 589 nm lies above the direct gap, so the index there is the real part of a complex one, which we haven't tested and which can change fast with the wavelength. The mean index doesn't rise from 656 nm to 486, where it is 2.37 and 2.36, so it has no Abbe number.", "Sunlight (AM1.5G) offers 30.2 mA/cm² above the band gap of 1.47 eV, of which a film 500 nm thick on a mirror, with no reflection at its front, absorbs 23.8. With only the radiative loss of a perfect absorber with that gap, a film's efficiency would be 25.5%. That is as uncertain as the absorption near the edge.", "The shift exceeds the gap that it corrects, so the strength of the absorption near the edge is uncertain. Where that absorption is strong, the index is uncertain too, even at long wavelengths. In a magnet one shift for all transitions is crude, and those within an ion's own shell, which colour many such crystals, are missing. With Pa, spin–orbit coupling could lower the edge by anything from almost nothing to about 1.2 eV, and no value from this spectrum is corrected for that. If p, d or f levels of Pa form a band edge, spin–orbit coupling mixes them, which can brighten a weak or forbidden transition, though not one that parity forbids. r²SCAN misplaces the f levels of Pa, so the transitions from or to them are unreliable.", "The remaining notes are on the crystal's structure and ground state.", "The ground state's moments on protactinium are the spins alone, without the orbital moments that spin–orbit coupling brings. The real moments on protactinium, and their order, may be quite different, or they may vanish.", "The magnetic order is undecided, since the lowest states are too close to rank with confidence. The spins lie 7.7 Å or more apart and hardly couple, so they would be paramagnetic at all but the lowest temperatures.", "The gap depends on the order: in r²SCAN and on the same k-points, another state, with opposed spins and no net moment, has a gap that is 0.07 eV wider."]}, "run_times": {"this_property": ["HSE06 single point with band energies, 2 runs (15 atoms, 3×3×3 k-mesh, bands at 4 k-points, spin-polarised): 2.4 to 2.5 min each on 16 vCPUs (Intel Xeon).", "PBEsol+U single point, 6 runs (15 atoms, 2×2×2 k-mesh, spin-polarised): 13 s to 2.7 min each on 4 vCPUs (Intel Xeon), summing to 9.3 min.", "PBEsol+U search for the lowest filling of the orbitals (15 atoms, 2×2×2 k-mesh, spin-polarised, light settings): 13 s on 4 vCPUs (Intel Xeon).", "r²SCAN single point with independent-particle optics, 2 runs (15 atoms, 128 k-points, spin-polarised): 26 s (1 k-point for the optics, 46 empty bands) and 8.2 min (90 empty bands, k·p interpolation between the k-points) on 16 vCPUs (Intel Xeon).", "Together these used 4.2 vCPU-hours."]}}